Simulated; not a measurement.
{"formula": "Rb2NaIrBr6", "space_group": "P-3m1", "property": "effective masses", "method": {"name": "r²SCAN+rVV10 without spin–orbit coupling or phonons, as the bare bands' conductivity masses, averaged over each edge's carriers at 300 K", "program": "The DFT code and BoltzTraP2 26.3.1"}, "notes": ["A carrier's mass is the harmonic mean over directions.", "The distance to the next band is the least at one k-point, among the states within 0.1 eV of the edge.", "Spin–orbit coupling on its heavy atoms can change the masses markedly.", "The remaining notes are on the crystal's structure and ground state.", "In our tests on compounds of Rh, Ir, Pd, Pt or Au with oxygen or a halogen, the gap in r²SCAN+rVV10 was typically 30 to 50% narrower than HSE06's, which may itself be too wide.", "With spin–orbit coupling a gap in r²SCAN+rVV10 is usually too narrow, so it needn't be nearer the real one than the gap without."], "caution": "Some of these results are doubtful; see the notes after them.", "values": {"electron_mass_mₑ": 1.0, "electron_masses_by_direction_mₑ": {"in the ab plane": 0.71, "along c": 9.2}, "electron_density_of_states_mass_mₑ": 3.0, "effective_density_of_conduction_states_at_300_K_per_cm3": 1.3e+20, "conduction_bottom_at": "L", "distance_to_the_next_conduction_band_eV": 0.49, "hole_mass_mₑ": 3.6, "hole_masses_by_direction_mₑ": {"in the ab plane": 3.3, "along c": 4.1}, "hole_density_of_states_mass_mₑ": 6.1, "effective_density_of_valence_states_at_300_K_per_cm3": 3.8e+20, "valence_top_at": "M", "distance_to_the_next_valence_band_eV": 0.01}, "structure": {"cell": {"a": 7.327, "c": 6.76}, "sites": [["Rb", "2d", "1/3", "2/3", 0.2983], ["Na", "1a", 0, 0, 0], ["Ir", "1b", 0, 0, 0.5], ["Br", "6i", 0.1627, 0.8373, 0.7116]], "relaxed_in": "r²SCAN+rVV10", "starting_structure": "a calculated one, made by putting other elements into a structure from the Materials Project or the Crystallography Open Database and relaxing it with the learned potential PET-OMat"}, "ground_state": {"method": "r²SCAN+rVV10", "program": "dft", "energy_above_hull_meV_per_atom": 7, "magnetic_order": "none"}, "notes_on_the_results": {"notes": ["With spin–orbit coupling the valence top is at K, so the holes' masses may differ from these."], "on_the_method": {"known_error": "We have no test on bands as narrow as its holes', whose masses depend strongly on the functional, and whose real carriers often hop as small polarons."}}, "run_times": {"this_property": ["r²SCAN+rVV10 single point with band energies, 2 runs (10 atoms, 48 k-points): 17 s (bands at 27 k-points) and 17 s (bands at 8 k-points) on 4 vCPUs (Intel Xeon).", "r²SCAN+rVV10 single point with band energies, 4 runs (10 atoms, 48 k-points): from 9 s (bands at 167 k-points) to 15 s (bands at 254 k-points) on 16 vCPUs, summing to 48 s.", "BoltzTraP2, band interpolation and Boltzmann transport (10 atoms, 5 bands, 424 irreducible k-points): 8 s on 4 vCPUs (AMD EPYC).", "Together these used 16 vCPU-minutes."]}}